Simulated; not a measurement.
{"formula": "Gd0.5Y0.5AlO3", "space_group": "Pnma", "property": "random alloy", "of": {"alloy": "Gd1-xYxAlO3", "x": 0.5}, "method": {"name": "r²SCAN on a special quasirandom cell of 80 atoms, at 0 K and without the entropy of mixing; the gap is HSE06's without spin–orbit coupling, from that cell's highest filled level to its lowest empty one", "program": "The DFT code, and icet 4.0 for the arrangement"}, "notes": ["The gap is that of one small arrangement, whose outermost levels may lie on a few atoms, so it can differ in a larger cell.", "r²SCAN can choose the wrong magnetic order for an end member, or give one to a crystal that really has none.", "Our list of phases has no other structure of this formula, so none was compared."], "values": {"band_gap_eV": 7.09, "mixing_energy_meV_per_atom": 1.7, "interaction_parameter_eV_per_shared_site": 0.035, "formation_energy_eV_per_atom": -3.607, "net_spin_moment_μB_per_atom": 0.0, "mean_sizes_of_spin_moments_in_atomic_spheres_μB": {"Gd": 6.86}, "density_g_per_cm3": 6.4, "volume_Å3_per_atom": 10.27, "volume_above_vegards_law_percent": 0.0}, "structure": {"cell": {"a": 5.317, "b": 7.412, "c": 5.214}, "sites": [[{"Gd": 0.5, "Y": 0.5}, "4c", 0.0466, 0.25, 0.4894], ["Al", "4a", 0, 0, 0], ["O", "4c", 0.4814, 0.25, 0.5791], ["O", "8d", 0.2103, 0.5419, 0.7105]], "relaxed_in": "r²SCAN", "starting_structure": "one between the relaxed GdAlO3 and YAlO3, both begun in the structure of GdAlO3, which is a measured one from the Crystallography Open Database"}, "ground_state": {"method": "r²SCAN", "program": "dft", "energy_above_hull_meV_per_atom": 2}, "notes_on_the_results": {"notes": ["The cell's spins were started in the antiferromagnetic order that was found for GdAlO3. No other start was tried, so a lower state may exist, and a real alloy's spins may be disordered. The mixing energy is taken from each end member's own lowest state, which for YAlO3 has no moments.", "The structure is the supercell's average, in GdAlO3's symmetry, and the atoms lie up to 0.03 Å from its sites. A learned potential took the relaxation's first steps, and DFT finished it.", "The formation energy is relative to ferromagnetic hcp Gd, hcp Y (ferromagnetic in r²SCAN, unlike the real metal; the moments lower it by about 40 meV per atom), fcc Al and O₂ molecules."], "on_the_method": {"known_error": "In our tests on 19 crystals other than halides to which it gave over 6 eV, HSE06 missed the measured gap, mostly an edge of absorption, by 0.65 eV on average, and was usually too narrow."}}, "run_times": {"this_property": ["r²SCAN single point, 13 runs (20 atoms): from 13 s (54 k-points, spin-polarised, light settings) to 69 s (200 k-points, spin-polarised) on 4 vCPUs, summing to 4.5 min.", "r²SCAN single point, 10 runs (spin-polarised): from 7 s (40 atoms, 3×3×3 k-mesh, light settings) to 3.5 min (80 atoms, 48 k-points) on 16 vCPUs (AMD EPYC), summing to 5.2 min.", "r²SCAN relaxation, 3 runs: from 8 s (20 atoms, 54 k-points, spin-polarised, 6 steps) to 3.4 min (80 atoms, 3×3×3 k-mesh, spin-polarised, 5 steps) on 16 vCPUs (AMD EPYC), summing to 3.6 min.", "r²SCAN single point with band energies, 4 runs: from 8 s (20 atoms, 54 k-points, bands at 80 k-points) to 5.3 min (80 atoms, 48 k-points, bands at 38 k-points, spin-polarised) on 16 vCPUs (AMD EPYC), summing to 11 min.", "r²SCAN single point with band energies, 3 runs (20 atoms): from 16 s (54 k-points, bands at 12 k-points) to 2.5 min (200 k-points, bands at 18 k-points, spin-polarised) on 4 vCPUs, summing to 4.5 min.", "The learned potential PET-MAD, first guess at the structure, which DFT may not use (20 atoms): 11 s on 4 vCPUs (Intel Xeon).", "The learned potential PET-OMat, relaxations of the shaken end members, with the choice of their supercell (80 atoms): 16 s on 4 vCPUs (Intel Xeon).", "icet and the learned potential PET-OMat, search for a special quasirandom structure, and its relaxation to start DFT from (80 atoms): 22 s on 4 vCPUs (Intel Xeon).", "HSE06 single point with band energies (80 atoms, 8 k-points, bands at 1 k-point, spin-polarised): 3.4 min on 32 vCPUs (AMD EPYC).", "Together these used 7.7 vCPU-hours.", "Its runs, timed or not, include those on its pure end members."]}}